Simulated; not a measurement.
{"formula": "LaYSc2S4", "space_group": "P2/m", "property": "plasma frequency and Fermi velocity", "method": {"name": "r²SCAN", "program": "The DFT code and BoltzTraP2 26.3.1", "known_error": "In our tests on 28 metals, its plasma frequencies missed the measured ones by 13% in the median and were mostly too high, most of all in the magnets Fe and FeSn, at 1.7 and 2.6 times the measured."}, "notes": ["BoltzTraP2 interpolated the bands from 7033 irreducible k-points. The sums over the Fermi surface are at 300 K, without spin–orbit coupling. The plasma frequency is Drude's, unscreened. All electrons are taken to have one mean free path λ, which isn't calculated. Correlations that make electrons heavier are left out."], "structure": {"cell": {"a": 6.67, "b": 3.832, "c": 6.757, "beta": 109.03}, "sites": [["La", "1a", 0, 0, 0], ["Y", "1e", 0.5, 0.5, 0], ["Sc", "1f", 0, 0.5, 0.5], ["Sc", "1g", 0.5, 0, 0.5], ["S", "2m", 0.2514, 0, 0.7273], ["S", "2n", 0.2689, 0.5, 0.2797]], "relaxed_in": "r²SCAN", "starting_structure": "a calculated one from the Alexandria database"}, "values": {"plasma_frequency_eV": 5.46, "rms_fermi_velocity_1e5_m_per_s": 6.73, "resistivity_times_mean_free_path_1e-16_ohm_m2": 11.9, "lowest_plasma_frequency_eV": 5.29, "highest_plasma_frequency_eV": 5.74, "resistivity_times_mean_free_path_along_best_axis_1e-16_ohm_m2": 10.8, "resistivity_times_mean_free_path_along_worst_axis_1e-16_ohm_m2": 12.8}, "ground_state": {"method": "r²SCAN", "program": "dft", "energy_above_hull_meV_per_atom": 51, "magnetic_order": "none"}, "notes_on_the_results": {"notes": ["The plasma frequency is 5.74 eV at 5° from the normal to the ab plane, 5.35 at 5° from a and 5.29 along b, with a root mean square of 5.46. On their own k-mesh, these sums have 0.51 states per eV and atom at the Fermi level.", "The resistivity times λ is 10.8 × 10⁻¹⁶ Ω m² at 6° from the normal to the ab plane, 12.2 at 6° from a and 12.8 along b, with a harmonic mean of 11.9."]}, "run_times": {"this_property": ["r²SCAN single point with band energies, 13 runs (8 atoms, 250 k-points): from 8 s (bands at 360 k-points) to 43 s (bands at 1,759 k-points) on 16 vCPUs (AMD EPYC), summing to 3.9 min.", "BoltzTraP2, band interpolation and Boltzmann transport, 4 runs (8 atoms, 6 bands): from 5 s (126 irreducible k-points) to 37 s (2,537 irreducible k-points) on 4 vCPUs, summing to 56 s.", "BoltzTraP2, band interpolation and Boltzmann transport (8 atoms, 6 bands, 7,033 irreducible k-points): 3.3 min on 32 vCPUs (AMD EPYC).", "Together these used 2.8 vCPU-hours."]}}